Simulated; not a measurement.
{"material": "amorphous Hf₀.₅Zr₀.₅O₁.₇₁N₀.₁₉ on 4H-SiC", "family": "amorphous insulators on GaN and silicon carbide", "design": {"channel": "4H-SiC", "host": "Zr", "guest": "Hf", "share": 0.5, "nitrogen": 0.1}, "what": "one cell of amorphous Hf₀.₅Zr₀.₅O₁.₇₁N₀.₁₉", "formula": "Hf17Zr17N6O59", "method": "Quenched from the melt with the learned potential PET-MAD, which also gave the vibrations, and relaxed with its cell in r²SCAN (our DFT code). The gap with vibrations is from one snapshot, so its difference from the gap at rest is noisy. A gap is at Γ. It passes over one filled level for every 20 anions, and up to as many empty ones that are spread over fewer than ten atoms. The optical permittivity is from r²SCAN in VASP.", "check_against_measurements": {"summary": "Barriers for holes were compared with 18 photoemission values from three groups, mostly of simple oxides on GaN. A change of insulator within one group's values was 0.63 eV off, against 1.03 eV for predicting no change, but among the metal oxides alone it was hardly better than predicting no change. Barriers for electrons failed the same check (1.6 eV off, no better than no change), and oxynitrides, the interface's own dipole and the other properties are unchecked.", "properties": {"barrier for holes": {"bar": "missed, with an error in a change of 0.63 eV, where 0.5 was allowed and predicting no change gives 1.03", "least_change_taken_as_resolved": "0.65 eV"}}, "failed": {"barrier for electrons": "an error in a change of 1.63 eV, against a bar of 0.50 and 1.60 for predicting no change"}}, "known_limit": "Against 12 measured cases on GaN and SiC, ten of this method's conduction edges were within about 0.8 eV, as often high as low. MgO's was about 3 eV too low, and that of an oxide of Al and Ti 1.5 eV too high. So a change in the barrier for electrons between insulators was no better than predicting none.", "caveats": ["By our own rule, a cell is partly crystallised if its cations' strongest Bragg peak is over half a perfect crystal's. Glassy ones have 0.15 to 0.4 of it, and some lie between.", "The hybrid's gaps of these glasses can miss those of real films by about 2 eV either way. Silica's is 9.9 eV against a measured 8.9 (Afanas'ev and Stesmans, 2000), and MgO's barriers on GaN are 2.3 eV for holes and 0.1 for electrons, against a measured 1.2 and 2.8 (Supardan and colleagues, 2019)."], "quench_ps": 13.8, "partly_crystallised": true, "density_g_cm3": 7.369, "optical_permittivity_zz": 4.668, "gap_ev": {"r2scan": 3.619, "hse06": 4.532, "dielectric_dependent_pbe0": 4.986, "dielectric_dependent_pbe0_with_vibrations": 4.754}, "cations": {"Hf": {"anions_around": 6.529, "median_bond_angstrom": 2.129}, "Zr": {"anions_around": 6.588, "median_bond_angstrom": 2.166}}, "largest_force_left_ev_angstrom": 0.062, "structure_from_learned_potential": {"lattice_angstrom": [[10.852, 0.0, 0.0], [0.0, 10.852, 0.0], [0.0, 0.0, 10.852]], "sites_fractional": [["Hf", 0.3013, 0.886, 0.6127], ["Hf", 0.5751, 0.8997, 0.4698], ["Hf", 0.7979, 0.1936, 0.8581], ["Zr", 0.0973, 0.1825, 0.703], ["Zr", 0.3265, 0.6499, 0.0506], ["O", 0.0811, 0.3249, 0.5764], ["O", 0.4279, 0.1159, 0.8907], ["Hf", 0.2196, 0.1848, 0.2087], ["O", 0.8454, 0.4003, 0.5767], ["O", 0.4697, 0.6359, 0.9444], ["O", 0.9386, 0.0794, 0.7741], ["O", 0.2261, 0.9985, 0.1087], ["O", 0.1673, 0.5517, 0.3857], ["Hf", 0.5679, 0.6403, 0.2412], ["O", 0.8242, 0.2476, 0.0351], ["O", 0.8319, 0.6471, 0.6102], ["O", 0.94, 0.8972, 0.482], ["O", 0.48, 0.4475, 0.7483], ["Zr", 0.7864, 0.5453, 0.4528], ["O", 0.3952, 0.8605, 0.4116], ["O", 0.9997, 0.9698, 0.259], ["O", 0.3415, 0.7032, 0.5826], ["Hf", 0.837, 0.8513, 0.321], ["O", 0.5504, 0.0075, 0.319], ["Zr", 0.4504, 0.3327, 0.1403], ["N", 0.6804, 0.0563, 0.9033], ["Zr", 0.8356, 0.6657, 0.0314], ["Zr", 0.9139, 0.4762, 0.7311], ["O", 0.7592, 0.0036, 0.1829], ["O", 0.624, 0.2881, 0.2025], ["O", 0.6221, 0.4801, 0.5346], ["O", 0.3903, 0.9033, 0.7808], ["O", 0.6963, 0.5262, 0.0526], ["O", 0.0502, 0.5803, 0.6745], ["N", 0.4926, 0.2148, 0.6837], ["Zr", 0.5982, 0.5192, 0.884], ["Zr", 0.0864, 0.8509, 0.107], ["O", 0.2343, 0.804, 0.9833], ["O", 0.5832, 0.65, 0.7192], ["O", 0.4622, 0.9887, 0.5832], ["Zr", 0.0217, 0.7394, 0.5842], ["O", 0.2494, 0.0319, 0.3318], ["O", 0.7239, 0.3579, 0.7916], ["O", 0.9316, 0.755, 0.1812], ["Hf", 0.8334, 0.0013, 0.61], ["Hf", 0.0192, 0.5911, 0.2608], ["Zr", 0.4009, 0.2926, 0.831], ["O", 0.8051, 0.5879, 0.8445], ["Zr", 0.3918, 0.9604, 0.2331], ["O", 0.67, 0.8954, 0.6454], ["O", 0.979, 0.9861, 0.0104], ["Hf", 0.0916, 0.0275, 0.4267], ["O", 0.1363, 0.8303, 0.7072], ["O", 0.8522, 0.2167, 0.2743], ["O", 0.9233, 0.6843, 0.3963], ["O", 0.1636, 0.8176, 0.4676], ["O", 0.1674, 0.0409, 0.8438], ["Zr", 0.5419, 0.0487, 0.7502], ["Zr", 0.9367, 0.1207, 0.1315], ["O", 0.7254, 0.7974, 0.9192], ["N", 0.0722, 0.2383, 0.0983], ["N", 0.9183, 0.446, 0.3422], ["O", 0.9011, 0.8501, 0.7106], ["O", 0.9943, 0.7643, 0.9532], ["O", 0.7428, 0.9953, 0.4345], ["Hf", 0.6786, 0.1458, 0.3055], ["Zr", 0.8045, 0.4014, 0.1699], ["Hf", 0.3181, 0.9748, 0.9367], ["O", 0.3037, 0.3387, 0.2793], ["O", 0.4605, 0.6121, 0.3985], ["O", 0.3445, 0.4213, 0.5464], ["O", 0.6958, 0.518, 0.2898], ["O", 0.2144, 0.2949, 0.8005], ["N", 0.0976, 0.2141, 0.3618], ["O", 0.4443, 0.5227, 0.1624], ["O", 0.2043, 0.522, 0.0087], ["O", 0.6952, 0.7604, 0.154], ["O", 0.411, 0.1462, 0.1853], ["Hf", 0.2965, 0.7033, 0.3749], ["Hf", 0.7343, 0.7425, 0.7406], ["Hf", 0.9284, 0.2827, 0.4405], ["Zr", 0.1302, 0.3587, 0.9695], ["O", 0.4027, 0.7552, 0.2087], ["O", 0.476, 0.9295, 0.0548], ["O", 0.9578, 0.1233, 0.5436], ["O", 0.9803, 0.3261, 0.8276], ["N", 0.9403, 0.5176, 0.1009], ["O", 0.6781, 0.7546, 0.3956], ["Hf", 0.6586, 0.9277, 0.0367], ["Hf", 0.027, 0.9126, 0.839], ["O", 0.7251, 0.1399, 0.6759], ["Hf", 0.46, 0.5581, 0.5911], ["O", 0.1884, 0.0533, 0.5917], ["Zr", 0.64, 0.3102, 0.6227], ["Zr", 0.2097, 0.3781, 0.4399], ["O", 0.5194, 0.3647, 0.9651], ["O", 0.1718, 0.7123, 0.2139], ["O", 0.7116, 0.245, 0.4557], ["O", 0.2986, 0.2889, 0.027]]}, "structure_after_r2scan": {"lattice_angstrom": [[10.77, 0.048, 0.022], [0.048, 10.78, -0.088], [0.022, -0.088, 10.895]], "sites_fractional": [["Hf", 0.3027, 0.8917, 0.6104], ["Hf", 0.5773, 0.8965, 0.4693], ["Hf", 0.7934, 0.199, 0.853], ["Zr", 0.0962, 0.1872, 0.71], ["Zr", 0.333, 0.652, 0.0519], ["O", 0.0818, 0.3303, 0.5841], ["O", 0.4268, 0.1199, 0.9], ["Hf", 0.2223, 0.1887, 0.2119], ["O", 0.8385, 0.3896, 0.5631], ["O", 0.481, 0.6409, 0.952], ["O", 0.9363, 0.0822, 0.77], ["O", 0.2345, 0.0069, 0.1093], ["O", 0.1697, 0.5539, 0.3913], ["Hf", 0.5725, 0.6459, 0.2463], ["O", 0.8261, 0.2434, 0.032], ["O", 0.8339, 0.6434, 0.6071], ["O", 0.9371, 0.8954, 0.4816], ["O", 0.4737, 0.4507, 0.7517], ["Zr", 0.7849, 0.5458, 0.4479], ["O", 0.3918, 0.8651, 0.4154], ["O", 0.9974, 0.9687, 0.2599], ["O", 0.3387, 0.7062, 0.5831], ["Hf", 0.8337, 0.8497, 0.3132], ["O", 0.5662, 0.9666, 0.2981], ["Zr", 0.4521, 0.3397, 0.1444], ["N", 0.6824, 0.0529, 0.8986], ["Zr", 0.8458, 0.6591, 0.0258], ["Zr", 0.9165, 0.471, 0.7155], ["O", 0.7617, 0.0053, 0.1715], ["O", 0.6314, 0.2952, 0.1852], ["O", 0.6231, 0.4855, 0.5363], ["O", 0.3922, 0.9069, 0.7785], ["O", 0.7083, 0.5226, 0.0475], ["O", 0.0526, 0.5793, 0.6671], ["N", 0.4783, 0.2145, 0.6955], ["Zr", 0.604, 0.5166, 0.8814], ["Zr", 0.0884, 0.8514, 0.1054], ["O", 0.2355, 0.8061, 0.9843], ["O", 0.586, 0.6503, 0.7236], ["O", 0.4651, 0.9929, 0.5816], ["Zr", 0.0226, 0.7398, 0.5807], ["O", 0.2483, 0.0314, 0.3298], ["O", 0.7168, 0.361, 0.7876], ["O", 0.9394, 0.7497, 0.1767], ["Hf", 0.83, 0.0031, 0.6057], ["Hf", 0.0259, 0.5879, 0.2585], ["Zr", 0.3925, 0.2976, 0.8428], ["O", 0.8163, 0.5858, 0.8388], ["Zr", 0.3932, 0.9577, 0.2335], ["O", 0.6713, 0.8913, 0.6437], ["O", 0.9887, 0.9903, 0.0123], ["Hf", 0.0919, 0.023, 0.429], ["O", 0.1368, 0.8313, 0.7044], ["O", 0.8344, 0.2125, 0.2886], ["O", 0.9243, 0.6842, 0.3898], ["O", 0.1628, 0.8238, 0.4654], ["O", 0.1673, 0.0428, 0.8423], ["Zr", 0.5384, 0.0486, 0.7528], ["Zr", 0.9283, 0.1182, 0.1365], ["O", 0.7295, 0.7914, 0.9215], ["N", 0.0651, 0.244, 0.1153], ["N", 0.9199, 0.4454, 0.3336], ["O", 0.9016, 0.8511, 0.7096], ["O", 0.9973, 0.7666, 0.9501], ["O", 0.7384, 0.9973, 0.4322], ["Hf", 0.6449, 0.1441, 0.2932], ["Zr", 0.807, 0.3963, 0.1681], ["Hf", 0.3193, 0.9773, 0.9369], ["O", 0.3081, 0.3416, 0.2864], ["O", 0.4649, 0.6185, 0.403], ["O", 0.3591, 0.4175, 0.5462], ["O", 0.6941, 0.5138, 0.2867], ["O", 0.2046, 0.2975, 0.8172], ["N", 0.1072, 0.217, 0.368], ["O", 0.4472, 0.5273, 0.1685], ["O", 0.2194, 0.5166, 0.009], ["O", 0.706, 0.7609, 0.1607], ["O", 0.4431, 0.1479, 0.2143], ["Hf", 0.2989, 0.7047, 0.3755], ["Hf", 0.7393, 0.7418, 0.7413], ["Hf", 0.9405, 0.2829, 0.4318], ["Zr", 0.1113, 0.3676, 0.986], ["O", 0.408, 0.7576, 0.211], ["O", 0.4751, 0.9278, 0.0508], ["O", 0.9529, 0.1253, 0.5366], ["O", 0.9717, 0.3264, 0.8274], ["N", 0.9578, 0.509, 0.0907], ["O", 0.6819, 0.7459, 0.4], ["Hf", 0.6589, 0.9262, 0.0329], ["Hf", 0.0275, 0.9142, 0.8367], ["O", 0.7177, 0.145, 0.6691], ["Hf", 0.4622, 0.5639, 0.5967], ["O", 0.1863, 0.0554, 0.5924], ["Zr", 0.6167, 0.3071, 0.6154], ["Zr", 0.2177, 0.3802, 0.4474], ["O", 0.5149, 0.3711, 0.9681], ["O", 0.1786, 0.7109, 0.2129], ["O", 0.6165, 0.2278, 0.4473], ["O", 0.2953, 0.282, 0.0461]]}, "run_times": ["r²SCAN and HSE06 on the channel's crystal in our DFT code (8 atoms): 8 s on 16 vCPUs (Intel Xeon).", "melt, quench and vibrations of the glass with PET-MAD, 6 runs (99 atoms): 913 to 2,389 s each on 4 vCPUs (AMD EPYC, Intel Xeon).", "r²SCAN relaxation of the glass in our DFT code, 6 runs (99 atoms): 178 to 610 s each on 16 vCPUs (Intel Xeon).", "levels of the glass in our DFT code, once with HSE06 and twice with dielectric-dependent PBE0, 6 runs (99 atoms): 324 to 1,142 s each on 16 vCPUs (AMD EPYC, Intel Xeon).", "melt and quench of the insulator on the channel with PET-MAD, 10 runs (272 atoms): 1,339 to 4,068 s each on 16 vCPUs (AMD EPYC).", "r²SCAN relaxation of the stack in our DFT code, 10 runs (368 atoms): 256 to 518 s each on 16 vCPUs (Intel Xeon)."]}